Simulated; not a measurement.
{"material": "amorphous Al₄₉Zr₂₀K₁₇B₁₄ oxide", "family": "silicate glasses and oxynitrides", "design": {"base": "Al", "second": "B", "second_percent": 14, "third": "K", "third_percent": 17, "fourth": "Zr", "fourth_percent": 20, "nitrogen": 0}, "nominal_atomic_percent": {"Al": 20.16, "B": 5.76, "K": 7.0, "O": 58.85, "Zr": 8.23}, "method": "One cell of this glass, which learned potentials quenched from the melt and DFT then relaxed. One cell's values scatter about the glass's. Springs kept the hot anions from pairing. So fast a quench leaves more disorder than a real glass has, and the composition may really crystallise or unmix. VASP then calculated the cells in r²SCAN+rVV10 at one k-point, without spin. A cell counts as relaxed if no force is over 0.15 eV/Å. A learned potential proposes how the ions follow a strain or a field, and directions in which it slides are pinned. That can leave one cell's modulus a fifth too high. The moduli are Voigt's averages, an upper bound. Neighbours are counted within 1.32 times the cation's usual distance to its three nearest anions, and their means are over the cations. The mean bond length averages each kind of bond's median. The formation energy is from the elements' crystals and molecules, whose runs had their own cutoff and k-meshes, with no correction. The electrons' responses are plain r²SCAN's. The spectrum is of independent electrons on a finer mesh, with the empty bands raised by HSE06's shift. Tauc's line is fitted where α is 30,000 to 200,000 per cm, and no gap is given where it ends well below the cells' lowest transitions. The index is at 633 nm, from ε∞ in a finite field, with that spectrum's dispersion.", "check_against_measurements": {"summary": "Against measurements on dense films and bulk glasses of oxides and oxynitrides, this method's mean error, and its root-mean-square error in a change, were: density 1% low and 5% (45 cases); Young's modulus 18% low and 21% (29 cases); index 1% high and 3% (34 cases); dielectric constant κ 3% low and 37% (76 cases); Tauc gap 13% low and 23% (31 cases, and 1 with no value). Over amorphous materials of all sorts, they were 1% high and 2% for 50 bond lengths, and 1% high and 13% for 53 coordination numbers. No formation energy or thermal conductivity was compared.", "properties": {"density": {"bar": "met", "least_change_taken_as_resolved": "12%"}, "Young's modulus": {"bar": "missed, with an error in a change of 21% (23% among films), against a bar of 11% and 64% for predicting no change", "least_change_taken_as_resolved": "26%"}, "refractive index": {"bar": "missed, with an error in a change of 4.1% among films, against a bar of 3.5% and 19% for predicting no change", "least_change_taken_as_resolved": "7%"}, "dielectric constant κ": {"bar": "missed, with an error in a change of 37% (45% among films), against a bar of 15% and 90% for predicting no change", "least_change_taken_as_resolved": "57%"}, "Tauc gap": {"bar": "missed, with an error in a change of 23%, against a bar of 9% and 39% for predicting no change", "least_change_taken_as_resolved": "26%"}, "mean bond length": {"bar": "missed, with an error in a change of 2.7% among films, against a bar of 2% and 22% for predicting no change", "least_change_taken_as_resolved": "4%"}, "mean coordination number": {"bar": "missed, with an error in a change of 13% (15% among films), against a bar of 10% and 69% for predicting no change", "least_change_taken_as_resolved": "17%"}}}, "atoms_in_the_cell": {"Al": 21, "B": 6, "K": 7, "O": 60, "Zr": 8}, "density_g_per_cm3": 3.033, "youngs_modulus_gpa": 69.086, "mean_coordination": 4.738, "mean_bond_length_angstrom": 2.105, "formation_energy_ev_per_atom": -3.102, "bulk_modulus_gpa": 63.718, "shear_modulus_gpa": 26.183, "failures": [], "structure_from_the_learned_potential": {"cubic_cell_side_angstrom": 11.249, "positions_angstrom": {"Al": [[4.969, 5.747, 2.684], [2.18, 2.956, 9.219], [10.779, 8.926, 1.592], [2.535, 10.288, 1.927], [6.546, 2.397, 6.538], [10.696, 4.61, 5.639], [8.671, 5.96, 3.572], [7.713, 7.217, 8.575], [10.701, 1.194, 9.566], [2.283, 0.083, 10.127], [6.716, 3.45, 3.767], [9.71, 0.957, 1.211], [4.566, 3.957, 7.977], [7.85, 8.867, 4.599], [2.118, 0.807, 4.669], [11.087, 5.383, 8.665], [3.808, 1.082, 7.379], [8.116, 10.211, 1.652], [4.921, 7.966, 7.539], [0.017, 7.03, 3.628], [6.936, 2.185, 0.738]], "B": [[4.843, 2.738, 10.318], [1.558, 3.269, 4.44], [11.235, 1.879, 3.431], [5.281, 9.42, 5.534], [4.299, 8.551, 3.295], [9.374, 2.656, 7.288]], "K": [[9.138, 0.505, 4.902], [7.561, 10.578, 8.131], [4.96, 9.317, 10.841], [2.91, 5.95, 5.521], [3.344, 2.592, 1.818], [10.611, 4.22, 0.971], [5.563, 0.444, 3.362]], "O": [[5.709, 3.964, 6.663], [4.086, 7.204, 3.457], [3.453, 11.236, 8.759], [2.979, 7.149, 11.045], [7.564, 6.229, 10.076], [5.454, 1.833, 11.104], [0.965, 6.294, 2.385], [6.023, 6.531, 1.554], [10.385, 8.214, 0.032], [7.581, 7.116, 4.402], [3.861, 9.028, 2.078], [10.195, 1.99, 8.109], [1.282, 9.052, 1.82], [8.755, 5.838, 1.859], [0.756, 3.035, 3.284], [5.468, 4.773, 4.034], [7.627, 5.82, 7.486], [10.053, 8.046, 2.912], [3.254, 2.735, 7.79], [9.774, 3.224, 6.128], [5.574, 3.488, 9.367], [3.258, 8.018, 8.24], [7.979, 2.716, 7.643], [4.788, 9.375, 4.239], [1.114, 4.184, 5.321], [9.27, 8.06, 8.374], [2.792, 0.034, 3.301], [0.466, 9.27, 7.334], [2.818, 11.197, 0.481], [2.66, 2.503, 4.625], [5.201, 6.902, 6.209], [6.602, 9.476, 5.746], [4.398, 9.441, 6.599], [5.501, 1.167, 7.139], [10.103, 1.777, 2.696], [10.114, 10.794, 9.472], [1.277, 1.455, 9.533], [7.483, 8.976, 0.62], [3.838, 5.468, 8.275], [9.28, 8.967, 5.598], [1.334, 4.506, 9.185], [7.672, 9.992, 3.293], [10.226, 5.784, 4.388], [0.786, 7.636, 5.075], [7.895, 0.701, 1.108], [0.376, 0.947, 4.358], [10.4, 1.777, 11.151], [6.269, 8.214, 8.585], [3.516, 5.271, 1.878], [6.368, 2.836, 2.22], [1.519, 9.832, 9.565], [9.903, 10.47, 1.518], [7.937, 4.568, 4.355], [6.881, 2.114, 4.882], [3.481, 2.953, 10.405], [0.563, 6.983, 9.028], [7.856, 3.29, 10.997], [10.766, 5.744, 6.979], [9.739, 4.632, 9.396], [2.61, 0.234, 6.301]], "Zr": [[2.619, 7.042, 1.745], [10.796, 8.957, 9.522], [10.608, 7.862, 6.453], [7.836, 4.242, 9.341], [2.373, 9.782, 7.63], [6.612, 5.675, 5.723], [2.493, 6.422, 9.34], [7.685, 6.99, 0.706]]}}, "structure_relaxed_by_dft": {"cubic_cell_side_angstrom": 11.241, "positions_angstrom": {"Al": [[4.968, 5.725, 2.679], [2.176, 2.95, 9.207], [10.756, 8.927, 1.575], [2.52, 10.278, 1.934], [6.549, 2.39, 6.542], [10.693, 4.627, 5.631], [8.654, 5.942, 3.565], [7.715, 7.206, 8.573], [10.699, 1.192, 9.555], [2.281, 0.076, 10.124], [6.696, 3.442, 3.778], [9.694, 0.969, 1.209], [4.568, 3.954, 7.967], [7.843, 8.858, 4.583], [2.118, 0.807, 4.68], [11.084, 5.382, 8.657], [3.817, 1.073, 7.385], [8.1, 10.216, 1.646], [4.907, 7.947, 7.548], [0.005, 7.035, 3.6], [6.919, 2.191, 0.751]], "B": [[4.842, 2.747, 10.311], [1.562, 3.279, 4.426], [11.225, 1.891, 3.427], [5.283, 9.404, 5.545], [4.294, 8.536, 3.298], [9.381, 2.66, 7.281]], "K": [[9.132, 0.498, 4.901], [7.564, 10.586, 8.123], [4.951, 9.288, 10.831], [2.916, 5.949, 5.515], [3.331, 2.573, 1.805], [10.652, 4.234, 0.972], [5.548, 0.437, 3.384]], "O": [[5.71, 3.956, 6.654], [4.096, 7.182, 3.442], [3.454, 11.227, 8.764], [2.994, 7.157, 11.041], [7.582, 6.224, 10.076], [5.446, 1.835, 11.101], [0.949, 6.289, 2.36], [6.042, 6.511, 1.568], [10.329, 8.203, 0.027], [7.569, 7.108, 4.39], [3.84, 9.019, 2.085], [10.198, 1.978, 8.094], [1.263, 9.048, 1.811], [8.768, 5.811, 1.854], [0.757, 3.046, 3.265], [5.45, 4.761, 4.045], [7.614, 5.811, 7.484], [10.026, 8.047, 2.889], [3.26, 2.727, 7.789], [9.782, 3.242, 6.126], [5.585, 3.49, 9.355], [3.246, 8.007, 8.236], [7.983, 2.714, 7.632], [4.771, 9.348, 4.256], [1.113, 4.202, 5.298], [9.27, 8.041, 8.352], [2.782, 0.016, 3.318], [0.473, 9.239, 7.34], [2.799, 11.195, 0.494], [2.662, 2.506, 4.62], [5.198, 6.916, 6.193], [6.608, 9.469, 5.74], [4.404, 9.437, 6.618], [5.51, 1.16, 7.152], [10.086, 1.782, 2.697], [10.105, 10.785, 9.467], [1.28, 1.447, 9.526], [7.462, 8.976, 0.623], [3.858, 5.474, 8.265], [9.283, 8.97, 5.569], [1.334, 4.498, 9.164], [7.658, 9.991, 3.288], [10.206, 5.803, 4.39], [0.793, 7.644, 5.039], [7.88, 0.715, 1.12], [0.376, 0.97, 4.366], [10.399, 1.779, 11.142], [6.264, 8.192, 8.587], [3.511, 5.255, 1.866], [6.341, 2.845, 2.226], [1.517, 9.82, 9.562], [9.886, 10.474, 1.506], [7.923, 4.559, 4.358], [6.876, 2.104, 4.884], [3.48, 2.979, 10.388], [0.565, 6.968, 9.062], [7.841, 3.295, 11.007], [10.779, 5.76, 6.972], [9.732, 4.609, 9.354], [2.619, 0.238, 6.307]], "Zr": [[2.62, 7.032, 1.745], [10.783, 8.946, 9.51], [10.611, 7.862, 6.425], [7.823, 4.233, 9.343], [2.373, 9.775, 7.628], [6.603, 5.675, 5.724], [2.503, 6.411, 9.342], [7.705, 6.989, 0.714]]}}, "run_times": ["melt and quench on the learned potential PET-MAD-S 1.6 (with VASP's single points, to correct its pressure), 6 runs (97 to 102 atoms): 3,755 to 4,292 s each on 4 vCPUs (Intel Xeon).", "r²SCAN+rVV10 relaxation in VASP, 6 runs (97 to 102 atoms): 230 to 566 s each on 16 vCPUs (AMD EPYC, Intel Xeon).", "r²SCAN response to a field in VASP, 4 runs (97 to 102 atoms): 965 to 1,286 s each on 16 vCPUs (AMD EPYC, Intel Xeon).", "r²SCAN response to a field in VASP (again, by damped steps, as the Born charges had missed their sum rule) (102 atoms): 3,310 s on 16 vCPUs (AMD EPYC).", "r²SCAN+rVV10 force constants in VASP, 4 runs (97 to 102 atoms): 415 to 644 s each on 16 vCPUs (AMD EPYC, Intel Xeon).", "r²SCAN+rVV10 elastic constants in VASP, 5 runs (97 to 102 atoms): 821 to 1,322 s each on 16 vCPUs (AMD EPYC, Intel Xeon).", "HSE06 levels in VASP, 4 runs (97 to 102 atoms): 180 to 207 s each on 16 vCPUs (AMD EPYC, Intel Xeon).", "r²SCAN optical spectrum in VASP, 4 runs (97 to 102 atoms): 397 to 842 s each on 16 vCPUs (AMD EPYC, Intel Xeon).", "r²SCAN+rVV10 elastic constants in VASP, with no result: 1,066 s on 16 vCPUs (AMD EPYC)."]}